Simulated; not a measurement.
{"material": "amorphous Nb₀.₈Hf₀.₂O₂.₄ on InAs", "family": "amorphous insulators on silicon, germanium and other cubic channels", "design": {"channel": "InAs", "host": "Nb", "guest": "Hf", "share": 0.2, "nitrogen": 0}, "what": "one periodic stack of amorphous Nb₀.₈Hf₀.₂O₂.₄ and InAs(001), with two interfaces", "formula": "Hf9In48Nb36As40O120", "method": "A stack is periodic, with two abrupt interfaces on InAs(001), and has no native oxide, interlayer, hydrogen or fixed charge. Both of the channel's faces end in In. The insulator has just enough extra anions to take the electrons of the faces' cut bonds. The insulator was melted and quenched between the faces by the learned potential PET-MAD, with every mass set to 25 u, under restraints that keep the channel whole, its back bonds free of anions, the anions apart and the film unpolarised. Then r²SCAN relaxed it for up to about eight steps at one k-point, with the channel's inner planes held, and lined up the two sides by the potentials at their atoms. The insulator's edges are medians over 6 cells of the glass alone, which PET-MAD quenched and r²SCAN relaxed. They are from PBE0 with 1/ε∞ of exact exchange, in one snapshot of PET-MAD's zero-point and 300 K vibrations. The channel's edges are HSE06's at r²SCAN's lattice, with the valence edge raised as spin–orbit coupling raises r²SCAN's. The code is our DFT code, but for the channel's lattice and spin–orbit shift and the glass's ε∞, which are VASP's.", "check_against_measurements": {"summary": "This method failed its check, against internal photoemission from one group on 12 channels and photoemission from seven groups on silicon. Between channels, a change in the insulator's conduction edge over the channel's valence edge was 0.68 eV off (root mean square), where 0.5 was allowed and predicting no change gives 0.70. A change of insulator was 0.69 eV off for electrons, against 0.64, and 0.87 for holes, against 0.92. Without silica, both were about twice as far off as predicting no change. Against internal photoemission, the conduction edges of insulators other than silica lay 0.5 eV too low on silicon, on average, and 0.5 eV too high on germanium. Barriers for holes were 0.7 eV too high on average, and Al₂O₃'s and HfO₂'s on silicon 0.9 to 2.3 eV too high. Nine of the alloy channels weren't compared, SiGe among them. The channel's gap, which the barrier for electrons subtracts, is unchecked, as are the density, the permittivity and the bonds.", "properties": {}}, "caveats": ["The potential feels no long-range field, and it sets where the ions near the interface end up, and so the interface's dipole. Melting eight pairs again in r²SCAN moved their mean barriers by up to 0.7 eV, and the standard errors leave that out.", "A stack has a gap if r²SCAN gives it over 0.3 eV at its one k-point. The others are averaged in, and the mean is unsound if they are the majority.", "By our own rule, a cell is partly crystallised if its cations' strongest Bragg peak is over half a perfect crystal's. Glassy ones have 0.15 to 0.4 of it, and some lie between.", "The hybrid's gaps of these glasses can miss those of real films by about 2 eV either way. Silica's is 9.9 eV against a measured 8.9 (Afanas'ev and Stesmans, 2000)."], "this_stack": {"electron_barrier_ev": 2.564, "hole_barrier_ev": 2.337, "r2scan_gap_at_one_k_point_ev": 1.294}, "mean_of_all_stacks": {"electron_barrier_ev": 2.033, "hole_barrier_ev": 2.87, "percent_with_a_gap": 100.0}, "partly_crystallised": false, "strongest_bragg_peak_of_the_cations": 0.21, "mean_atom_of_the_channel_faces": {"bonds_to_insulator_anions": 2.438, "bonds_to_insulator_cations": 0.062, "bonds_along_the_face": 0.0, "share_with_under_four_bonds": 0.0}, "largest_force_left_ev_angstrom": 0.616, "quench_ps": 14.1, "structure_from_learned_potential": {"lattice_angstrom": [[12.219, 0.0, 0.0], [0.0, 12.219, 0.0], [0.0, 0.0, 36.944]], "sites_fractional": [["In", 0.0009, 0.026, 0.4127], ["In", 0.2225, 0.2371, 0.4095], ["In", 0.9788, 0.4777, 0.4229], ["In", 0.2638, 0.7619, 0.4158], ["In", 0.5231, 0.0077, 0.4023], ["In", 0.7454, 0.2574, 0.4163], ["In", 0.5105, 0.5289, 0.4114], ["In", 0.7661, 0.7675, 0.4076], ["As", 0.1167, 0.3863, 0.3735], ["As", 0.3714, 0.1275, 0.3723], ["As", 0.1312, 0.8877, 0.376], ["As", 0.3673, 0.6287, 0.3715], ["As", 0.6284, 0.3861, 0.3737], ["As", 0.8686, 0.1369, 0.3708], ["As", 0.6329, 0.8708, 0.3639], ["As", 0.8807, 0.6167, 0.3756], ["In", 0.0002, 0.2543, 0.3309], ["In", 0.2507, 0.0003, 0.3301], ["In", 0.0061, 0.7535, 0.3337], ["In", 0.2465, 0.4996, 0.3305], ["In", 0.5039, 0.2557, 0.3319], ["In", 0.7579, 0.0075, 0.3286], ["In", 0.4957, 0.7456, 0.329], ["In", 0.7538, 0.5022, 0.3305], ["As", 0.125, 0.125, 0.2894], ["As", 0.375, 0.375, 0.2894], ["As", 0.125, 0.625, 0.2894], ["As", 0.375, 0.875, 0.2894], ["As", 0.625, 0.125, 0.2894], ["As", 0.875, 0.375, 0.2894], ["As", 0.625, 0.625, 0.2894], ["As", 0.875, 0.875, 0.2894], ["In", 0.0, 0.0, 0.248], ["In", 0.25, 0.25, 0.248], ["In", 0.0, 0.5, 0.248], ["In", 0.25, 0.75, 0.248], ["In", 0.5, 0.0, 0.248], ["In", 0.75, 0.25, 0.248], ["In", 0.5, 0.5, 0.248], ["In", 0.75, 0.75, 0.248], ["As", 0.125, 0.375, 0.2067], ["As", 0.375, 0.125, 0.2067], ["As", 0.125, 0.875, 0.2067], ["As", 0.375, 0.625, 0.2067], ["As", 0.625, 0.375, 0.2067], ["As", 0.875, 0.125, 0.2067], ["As", 0.625, 0.875, 0.2067], ["As", 0.875, 0.625, 0.2067], ["In", 0.0, 0.25, 0.1654], ["In", 0.25, 0.0, 0.1654], ["In", 0.0, 0.75, 0.1654], ["In", 0.25, 0.5, 0.1654], ["In", 0.5, 0.25, 0.1654], ["In", 0.75, 0.0, 0.1654], ["In", 0.5, 0.75, 0.1654], ["In", 0.75, 0.5, 0.1654], ["As", 0.125, 0.125, 0.124], ["As", 0.375, 0.375, 0.124], ["As", 0.125, 0.625, 0.124], ["As", 0.375, 0.875, 0.124], ["As", 0.625, 0.125, 0.124], ["As", 0.875, 0.375, 0.124], ["As", 0.625, 0.625, 0.124], ["As", 0.875, 0.875, 0.124], ["In", 0.9993, 0.0025, 0.0853], ["In", 0.2449, 0.2554, 0.0832], ["In", 0.9985, 0.5046, 0.0824], ["In", 0.2475, 0.7559, 0.0822], ["In", 0.4975, 0.001, 0.0816], ["In", 0.7442, 0.2545, 0.0835], ["In", 0.5025, 0.5007, 0.0823], ["In", 0.7445, 0.7496, 0.0817], ["As", 0.1218, 0.3773, 0.0386], ["As", 0.3631, 0.1274, 0.0421], ["As", 0.128, 0.8943, 0.0417], ["As", 0.3581, 0.6124, 0.0412], ["As", 0.6377, 0.3892, 0.0417], ["As", 0.8625, 0.1125, 0.0468], ["As", 0.6091, 0.8663, 0.0384], ["As", 0.8692, 0.6208, 0.0409], ["In", 0.9782, 0.2472, 0.0075], ["In", 0.2048, 0.0503, 0.9975], ["In", 0.9911, 0.7638, 0.0081], ["In", 0.2658, 0.4725, 0.9931], ["In", 0.498, 0.257, 0.0089], ["In", 0.7663, 0.967, 0.0013], ["In", 0.4621, 0.7391, 0.9976], ["In", 0.7854, 0.4744, 0.9897], ["O", 0.9028, 0.3266, 0.4381], ["O", 0.0764, 0.9396, 0.6897], ["O", 0.759, 0.2828, 0.5817], ["O", 0.0637, 0.65, 0.9069], ["O", 0.3312, 0.3474, 0.9146], ["Nb", 0.4477, 0.6935, 0.904], ["O", 0.1834, 0.8536, 0.9157], ["O", 0.7851, 0.7096, 0.8451], ["O", 0.9701, 0.2139, 0.8003], ["O", 0.1385, 0.4473, 0.8792], ["O", 0.102, 0.4179, 0.6815], ["O", 0.6554, 0.7592, 0.7821], ["O", 0.3665, 0.8024, 0.4597], ["O", 0.4565, 0.5262, 0.9206], ["Nb", 0.9047, 0.2265, 0.7546], ["O", 0.0047, 0.6746, 0.8221], ["O", 0.428, 0.5446, 0.5553], ["O", 0.3158, 0.4974, 0.4996], ["O", 0.2223, 0.6704, 0.7915], ["Nb", 0.2462, 0.417, 0.7017], ["O", 0.0642, 0.7398, 0.7432], ["Hf", 0.4995, 0.458, 0.5079], ["O", 0.7765, 0.9926, 0.8905], ["O", 0.7254, 0.9905, 0.4943], ["Nb", 0.2492, 0.3507, 0.4974], ["Hf", 0.0048, 0.0792, 0.6978], ["O", 0.9045, 0.3584, 0.7272], ["O", 0.8813, 0.2587, 0.516], ["O", 0.5103, 0.0352, 0.6921], ["Nb", 0.0494, 0.1737, 0.9199], ["Nb", 0.5438, 0.2509, 0.8484], ["O", 0.4023, 0.2181, 0.8631], ["O", 0.9983, 0.8936, 0.798], ["Nb", 0.7342, 0.2773, 0.5322], ["O", 0.3337, 0.735, 0.544], ["O", 0.1245, 0.7131, 0.9776], ["O", 0.0159, 0.0152, 0.9162], ["O", 0.7032, 0.2246, 0.841], ["O", 0.4076, 0.1478, 0.5742], ["O", 0.8467, 0.0468, 0.8266], ["O", 0.9143, 0.519, 0.8882], ["Nb", 0.983, 0.3169, 0.6823], ["O", 0.9689, 0.0602, 0.7547], ["O", 0.0972, 0.3392, 0.4867], ["O", 0.5537, 0.9248, 0.4515], ["Nb", 0.3466, 0.9359, 0.7645], ["Nb", 0.4249, 0.1607, 0.709], ["O", 0.5529, 0.0795, 0.846], ["Nb", 0.0631, 0.6863, 0.4869], ["O", 0.182, 0.1796, 0.8989], ["O", 0.755, 0.2006, 0.7618], ["O", 0.8545, 0.142, 0.7051], ["Nb", 0.4653, 0.9586, 0.8523], ["O", 0.5139, 0.9616, 0.7652], ["Nb", 0.0223, 0.4854, 0.9225], ["O", 0.6344, 0.1607, 0.5296], ["O", 0.729, 0.7878, 0.4657], ["O", 0.3575, 0.9612, 0.8154], ["O", 0.3419, 0.7154, 0.9519], ["O", 0.9205, 0.1906, 0.8865], ["O", 0.866, 0.3297, 0.6501], ["O", 0.7153, 0.9655, 0.732], ["O", 0.5412, 0.2112, 0.7333], ["Nb", 0.7291, 0.2051, 0.958], ["O", 0.7136, 0.2325, 0.4726], ["O", 0.4801, 0.6426, 0.8495], ["O", 0.0497, 0.2197, 0.7241], ["O", 0.0759, 0.1499, 0.9725], ["O", 0.1929, 0.5214, 0.9438], ["O", 0.6358, 0.5556, 0.8184], ["Nb", 0.4952, 0.6925, 0.5477], ["O", 0.9436, 0.5109, 0.9635], ["O", 0.6181, 0.1402, 0.6114], ["O", 0.9379, 0.059, 0.4691], ["Nb", 0.4991, 0.3832, 0.9336], ["Nb", 0.0849, 0.7666, 0.7926], ["O", 0.912, 0.8848, 0.9791], ["O", 0.3392, 0.0803, 0.7433], ["O", 0.1408, 0.6863, 0.4441], ["O", 0.0273, 0.328, 0.9308], ["Hf", 0.8762, 0.9173, 0.9251], ["O", 0.6355, 0.1144, 0.4258], ["Nb", 0.1935, 0.7065, 0.9341], ["Nb", 0.2604, 0.5526, 0.5503], ["O", 0.255, 0.4919, 0.7433], ["O", 0.5738, 0.854, 0.8399], ["O", 0.8784, 0.8922, 0.424], ["Nb", 0.2771, 0.6511, 0.6484], ["Nb", 0.4762, 0.1103, 0.6183], ["Hf", 0.8592, 0.9131, 0.4761], ["O", 0.4507, 0.9623, 0.6251], ["O", 0.5574, 0.3587, 0.8843], ["O", 0.0931, 0.0424, 0.8438], ["O", 0.3171, 0.2857, 0.7095], ["O", 0.241, 0.1922, 0.5141], ["O", 0.5597, 0.6265, 0.5047], ["Nb", 0.982, 0.0494, 0.8065], ["O", 0.3364, 0.9914, 0.5225], ["Nb", 0.6302, 0.0999, 0.479], ["Nb", 0.2778, 0.4742, 0.8904], ["O", 0.3893, 0.03, 0.8924], ["Nb", 0.3475, 0.1652, 0.9129], ["O", 0.9723, 0.8463, 0.8785], ["O", 0.6297, 0.1511, 0.9906], ["Hf", 0.4495, 0.8818, 0.6729], ["O", 0.2133, 0.4146, 0.5525], ["Nb", 0.7899, 0.1314, 0.8692], ["Nb", 0.6405, 0.7083, 0.833], ["Nb", 0.4885, 0.5048, 0.8197], ["O", 0.5787, 0.7219, 0.5838], ["Hf", 0.688, 0.1278, 0.719], ["O", 0.6219, 0.6944, 0.8912], ["O", 0.5199, 0.3507, 0.8106], ["O", 0.6368, 0.3657, 0.9563], ["O", 0.3207, 0.8989, 0.704], ["O", 0.1562, 0.7329, 0.6596], ["Nb", 0.6127, 0.8645, 0.7472], ["O", 0.425, 0.8289, 0.8867], ["Nb", 0.6963, 0.728, 0.9358], ["O", 0.2022, 0.8857, 0.7627], ["Nb", 0.3816, 0.1488, 0.5237], ["O", 0.5612, 0.6882, 0.4297], ["Nb", 0.318, 0.8462, 0.5072], ["O", 0.4723, 0.2194, 0.9384], ["O", 0.6761, 0.2127, 0.6739], ["O", 0.8211, 0.0797, 0.9577], ["O", 0.1649, 0.8284, 0.8394], ["O", 0.0369, 0.1902, 0.6594], ["Nb", 0.3255, 0.6458, 0.7577], ["O", 0.2497, 0.6024, 0.6009], ["O", 0.6954, 0.1904, 0.9096], ["O", 0.3581, 0.4654, 0.8469], ["O", 0.2935, 0.6377, 0.8921], ["O", 0.7152, 0.611, 0.9655], ["O", 0.9794, 0.569, 0.47], ["O", 0.8413, 0.0964, 0.6305], ["O", 0.6471, 0.4006, 0.5241], ["O", 0.474, 0.1155, 0.4834], ["O", 0.4136, 0.192, 0.6555], ["O", 0.3915, 0.7461, 0.6459], ["O", 0.5126, 0.4444, 0.4572], ["Hf", 0.9292, 0.6751, 0.8708], ["O", 0.3157, 0.5056, 0.6678], ["O", 0.9547, 0.7954, 0.4958], ["O", 0.7174, 0.874, 0.9518], ["Hf", 0.1641, 0.8202, 0.7079], ["O", 0.4112, 0.3099, 0.5179], ["O", 0.5371, 0.7398, 0.9483], ["Nb", 0.5729, 0.7824, 0.4689], ["O", 0.403, 0.7822, 0.7634], ["O", 0.2928, 0.0936, 0.9537], ["Nb", 0.1078, 0.914, 0.8744], ["O", 0.1746, 0.8262, 0.4991], ["O", 0.4439, 0.5538, 0.7748], ["O", 0.2819, 0.6829, 0.7108], ["O", 0.5616, 0.8063, 0.7036], ["O", 0.4153, 0.3913, 0.9817], ["Hf", 0.9803, 0.2306, 0.4736], ["O", 0.294, 0.3215, 0.4513], ["O", 0.8368, 0.3074, 0.9795], ["O", 0.5024, 0.8249, 0.5151], ["O", 0.8418, 0.7464, 0.9154], ["O", 0.1368, 0.6209, 0.5272], ["Nb", 0.763, 0.2135, 0.6309], ["O", 0.0922, 0.1609, 0.4348]]}, "structure_after_r2scan": {"lattice_angstrom": [[12.219, 0.0, 0.0], [0.0, 12.219, 0.0], [0.0, 0.0, 36.944]], "sites_fractional": [["In", 0.0037, 0.0187, 0.4131], ["In", 0.2249, 0.2336, 0.4108], ["In", 0.9812, 0.473, 0.4238], ["In", 0.2711, 0.7562, 0.4171], ["In", 0.5207, 0.9981, 0.4021], ["In", 0.7494, 0.2489, 0.4161], ["In", 0.5177, 0.5252, 0.4097], ["In", 0.7644, 0.7634, 0.408], ["As", 0.1184, 0.3834, 0.3744], ["As", 0.3723, 0.1244, 0.3729], ["As", 0.1355, 0.8815, 0.3773], ["As", 0.3699, 0.6244, 0.3715], ["As", 0.6335, 0.3802, 0.3734], ["As", 0.8733, 0.1316, 0.371], ["As", 0.6341, 0.8661, 0.3631], ["As", 0.8824, 0.6135, 0.3767], ["In", 0.0009, 0.2541, 0.3315], ["In", 0.2496, 0.9992, 0.3308], ["In", 0.0059, 0.7514, 0.3346], ["In", 0.2454, 0.4979, 0.3309], ["In", 0.5036, 0.2541, 0.3323], ["In", 0.7571, 0.0069, 0.329], ["In", 0.4945, 0.7437, 0.329], ["In", 0.7548, 0.5025, 0.3309], ["As", 0.125, 0.125, 0.2894], ["As", 0.375, 0.375, 0.2894], ["As", 0.125, 0.625, 0.2894], ["As", 0.375, 0.875, 0.2894], ["As", 0.625, 0.125, 0.2894], ["As", 0.875, 0.375, 0.2894], ["As", 0.625, 0.625, 0.2894], ["As", 0.875, 0.875, 0.2894], ["In", 0.0, 0.0, 0.248], ["In", 0.25, 0.25, 0.248], ["In", 0.0, 0.5, 0.248], ["In", 0.25, 0.75, 0.248], ["In", 0.5, 0.0, 0.248], ["In", 0.75, 0.25, 0.248], ["In", 0.5, 0.5, 0.248], ["In", 0.75, 0.75, 0.248], ["As", 0.125, 0.375, 0.2067], ["As", 0.375, 0.125, 0.2067], ["As", 0.125, 0.875, 0.2067], ["As", 0.375, 0.625, 0.2067], ["As", 0.625, 0.375, 0.2067], ["As", 0.875, 0.125, 0.2067], ["As", 0.625, 0.875, 0.2067], ["As", 0.875, 0.625, 0.2067], ["In", 0.0, 0.25, 0.1654], ["In", 0.25, 0.0, 0.1654], ["In", 0.0, 0.75, 0.1654], ["In", 0.25, 0.5, 0.1654], ["In", 0.5, 0.25, 0.1654], ["In", 0.75, 0.0, 0.1654], ["In", 0.5, 0.75, 0.1654], ["In", 0.75, 0.5, 0.1654], ["As", 0.125, 0.125, 0.124], ["As", 0.375, 0.375, 0.124], ["As", 0.125, 0.625, 0.124], ["As", 0.375, 0.875, 0.124], ["As", 0.625, 0.125, 0.124], ["As", 0.875, 0.375, 0.124], ["As", 0.625, 0.625, 0.124], ["As", 0.875, 0.875, 0.124], ["In", 0.0023, 0.0017, 0.0833], ["In", 0.2497, 0.2497, 0.0819], ["In", 0.0024, 0.5014, 0.0825], ["In", 0.2499, 0.7525, 0.0813], ["In", 0.4982, 0.9989, 0.0811], ["In", 0.7516, 0.2484, 0.083], ["In", 0.5048, 0.4978, 0.0827], ["In", 0.7432, 0.7518, 0.0818], ["As", 0.1198, 0.3702, 0.038], ["As", 0.3748, 0.1292, 0.0389], ["As", 0.1434, 0.9024, 0.0401], ["As", 0.3599, 0.603, 0.0414], ["As", 0.6509, 0.3939, 0.0423], ["As", 0.8695, 0.1146, 0.0428], ["As", 0.6103, 0.8657, 0.0372], ["As", 0.8797, 0.6306, 0.0429], ["In", 0.9799, 0.2495, 0.0], ["In", 0.2164, 0.0594, 0.9923], ["In", 0.0019, 0.7735, 0.009], ["In", 0.2664, 0.4614, 0.9942], ["In", 0.5235, 0.257, 0.0089], ["In", 0.7608, 0.9777, 0.9983], ["In", 0.4685, 0.7311, 0.9992], ["In", 0.8067, 0.4826, 0.9946], ["O", 0.9055, 0.321, 0.4387], ["O", 0.1049, 0.9025, 0.691], ["O", 0.75, 0.246, 0.5773], ["O", 0.0736, 0.6425, 0.9094], ["O", 0.3251, 0.3327, 0.9119], ["Nb", 0.4613, 0.672, 0.9066], ["O", 0.1946, 0.841, 0.9202], ["O", 0.7976, 0.6976, 0.8468], ["O", 0.9828, 0.1885, 0.7957], ["O", 0.1346, 0.4423, 0.8791], ["O", 0.1241, 0.3751, 0.6783], ["O", 0.6751, 0.7283, 0.7845], ["O", 0.3854, 0.79, 0.4591], ["O", 0.4508, 0.5123, 0.9241], ["Nb", 0.921, 0.1924, 0.7491], ["O", 0.0217, 0.6606, 0.8248], ["O", 0.4431, 0.5366, 0.5545], ["O", 0.3263, 0.487, 0.5005], ["O", 0.2374, 0.6365, 0.7938], ["Nb", 0.2647, 0.3749, 0.702], ["O", 0.0813, 0.7072, 0.7449], ["Hf", 0.5047, 0.4518, 0.5063], ["O", 0.782, 0.9798, 0.8903], ["O", 0.7324, 0.9863, 0.4953], ["Nb", 0.255, 0.3356, 0.5], ["Hf", 0.0257, 0.04, 0.6955], ["O", 0.9208, 0.3198, 0.7194], ["O", 0.8751, 0.2475, 0.5145], ["O", 0.5431, 0.9952, 0.6914], ["Nb", 0.0449, 0.172, 0.9151], ["Nb", 0.5497, 0.2177, 0.8617], ["O", 0.4025, 0.1905, 0.8522], ["O", 0.0224, 0.8717, 0.7966], ["Nb", 0.7256, 0.258, 0.5278], ["O", 0.3449, 0.7257, 0.5443], ["O", 0.1315, 0.7006, 0.9809], ["O", 0.0351, 0.0135, 0.9152], ["O", 0.6835, 0.1675, 0.8354], ["O", 0.4282, 0.1149, 0.5718], ["O", 0.861, 0.0233, 0.8254], ["O", 0.9162, 0.5233, 0.8919], ["Nb", 0.0041, 0.2753, 0.676], ["O", 0.9848, 0.0301, 0.7526], ["O", 0.1025, 0.3195, 0.4904], ["O", 0.5676, 0.9202, 0.4517], ["Nb", 0.3717, 0.8962, 0.7631], ["Nb", 0.4474, 0.1212, 0.7061], ["O", 0.5436, 0.041, 0.8664], ["Nb", 0.0745, 0.6793, 0.4869], ["O", 0.1741, 0.1878, 0.8914], ["O", 0.7731, 0.164, 0.7563], ["O", 0.8739, 0.0994, 0.7001], ["Nb", 0.4618, 0.9225, 0.8555], ["O", 0.5372, 0.9193, 0.7625], ["Nb", 0.0264, 0.4818, 0.9236], ["O", 0.6053, 0.1502, 0.524], ["O", 0.7341, 0.7808, 0.4671], ["O", 0.3764, 0.935, 0.8123], ["O", 0.3521, 0.7017, 0.955], ["O", 0.921, 0.1814, 0.8812], ["O", 0.8909, 0.2877, 0.6424], ["O", 0.7437, 0.9279, 0.7311], ["O", 0.5642, 0.176, 0.7288], ["Nb", 0.7319, 0.203, 0.9527], ["O", 0.7121, 0.2152, 0.4713], ["O", 0.4936, 0.618, 0.8575], ["O", 0.0681, 0.1839, 0.7194], ["O", 0.084, 0.1509, 0.9683], ["O", 0.1986, 0.5089, 0.9442], ["O", 0.6474, 0.5323, 0.825], ["Nb", 0.5061, 0.6852, 0.5476], ["O", 0.9616, 0.5027, 0.9676], ["O", 0.6367, 0.0872, 0.6087], ["O", 0.9436, 0.0507, 0.4695], ["Nb", 0.477, 0.3614, 0.9313], ["Nb", 0.1064, 0.7422, 0.7932], ["O", 0.921, 0.8909, 0.9779], ["O", 0.3633, 0.0381, 0.7397], ["O", 0.1492, 0.674, 0.4433], ["O", 0.0185, 0.3211, 0.931], ["Hf", 0.8971, 0.9164, 0.9247], ["O", 0.6406, 0.104, 0.4223], ["Nb", 0.2032, 0.6965, 0.9377], ["Nb", 0.2725, 0.5434, 0.5497], ["O", 0.2758, 0.448, 0.744], ["O", 0.5683, 0.8264, 0.8381], ["O", 0.8765, 0.889, 0.4242], ["Nb", 0.3024, 0.612, 0.6506], ["Nb", 0.4941, 0.0638, 0.6148], ["Hf", 0.8645, 0.9057, 0.4768], ["O", 0.466, 0.9172, 0.6249], ["O", 0.5474, 0.371, 0.8818], ["O", 0.107, 0.0292, 0.8411], ["O", 0.3405, 0.2456, 0.7073], ["O", 0.2627, 0.1819, 0.5153], ["O", 0.5677, 0.6228, 0.5023], ["Nb", 0.9974, 0.026, 0.8048], ["O", 0.3504, 0.9813, 0.5197], ["Nb", 0.6276, 0.0791, 0.4748], ["Nb", 0.2745, 0.4694, 0.8899], ["O", 0.3172, 0.001, 0.8805], ["Nb", 0.3289, 0.1452, 0.8996], ["O", 0.0024, 0.8438, 0.8804], ["O", 0.6447, 0.1289, 0.986], ["Hf", 0.4774, 0.8409, 0.6732], ["O", 0.2209, 0.4056, 0.5523], ["Nb", 0.7923, 0.1079, 0.8649], ["Nb", 0.6525, 0.685, 0.8357], ["Nb", 0.5072, 0.4604, 0.8291], ["O", 0.589, 0.716, 0.5836], ["Hf", 0.7059, 0.0864, 0.7139], ["O", 0.6368, 0.6942, 0.8929], ["O", 0.5412, 0.3167, 0.8183], ["O", 0.6067, 0.3223, 0.9572], ["O", 0.3484, 0.8541, 0.7042], ["O", 0.1828, 0.697, 0.661], ["Nb", 0.6425, 0.8264, 0.7465], ["O", 0.4335, 0.8176, 0.8938], ["Nb", 0.7101, 0.7282, 0.9372], ["O", 0.2253, 0.8473, 0.7632], ["Nb", 0.4091, 0.1408, 0.5212], ["O", 0.578, 0.6807, 0.4279], ["Nb", 0.332, 0.8375, 0.5067], ["O", 0.4781, 0.198, 0.9148], ["O", 0.699, 0.1728, 0.6688], ["O", 0.8352, 0.0877, 0.9507], ["O", 0.1883, 0.8159, 0.8414], ["O", 0.0583, 0.1447, 0.6552], ["Nb", 0.3443, 0.6026, 0.7618], ["O", 0.2739, 0.5766, 0.6019], ["O", 0.6966, 0.1958, 0.9021], ["O", 0.357, 0.4502, 0.848], ["O", 0.3, 0.6289, 0.8938], ["O", 0.7414, 0.6094, 0.9649], ["O", 0.9894, 0.5615, 0.4712], ["O", 0.862, 0.0622, 0.6218], ["O", 0.653, 0.3893, 0.5225], ["O", 0.4689, 0.1014, 0.4753], ["O", 0.4352, 0.1447, 0.653], ["O", 0.4227, 0.6989, 0.6496], ["O", 0.5141, 0.44, 0.4555], ["Hf", 0.9445, 0.678, 0.8728], ["O", 0.3359, 0.4651, 0.6691], ["O", 0.9669, 0.7892, 0.4943], ["O", 0.7224, 0.8741, 0.953], ["Hf", 0.1885, 0.7802, 0.7094], ["O", 0.4263, 0.3021, 0.5173], ["O", 0.5511, 0.7132, 0.9512], ["Nb", 0.579, 0.7707, 0.469], ["O", 0.4204, 0.7398, 0.7655], ["O", 0.3026, 0.0985, 0.9464], ["Nb", 0.1459, 0.9103, 0.875], ["O", 0.1895, 0.815, 0.4963], ["O", 0.4567, 0.5138, 0.7839], ["O", 0.301, 0.639, 0.7141], ["O", 0.5913, 0.7654, 0.7035], ["O", 0.4043, 0.3632, 0.9799], ["Hf", 0.9816, 0.2219, 0.4738], ["O", 0.2953, 0.3183, 0.4527], ["O", 0.8267, 0.3106, 0.976], ["O", 0.5134, 0.8184, 0.5155], ["O", 0.8549, 0.7523, 0.9156], ["O", 0.1497, 0.615, 0.5277], ["Nb", 0.7801, 0.1755, 0.6249], ["O", 0.0936, 0.1555, 0.4343]]}, "definitions": "The barrier for holes is the channel's valence edge less the insulator's, and that for electrons is the insulator's conduction edge less the channel's. By our own rule, the glass's valence edge passes over one filled level for every 20 anions, which in oxides usually puts it 0.2 to 0.7 eV under the highest, and with nitrogen can put it further. Its conduction edge passes over up to as many empty levels that are spread over fewer than ten atoms.", "run_times": ["r²SCAN and HSE06 on the channel's crystal in our DFT code (8 atoms): 52 s on 16 vCPUs (AMD EPYC).", "melt, quench and vibrations of the glass with PET-MAD, 6 runs (102 atoms): 2,470 to 2,648 s each on 4 vCPUs (AMD EPYC).", "r²SCAN relaxation of the glass in our DFT code, 6 runs (102 atoms): 309 to 752 s each on 16 vCPUs (AMD EPYC, Intel Xeon).", "levels of the glass in our DFT code, once with HSE06 and twice with dielectric-dependent PBE0, 6 runs (102 atoms): 361 to 757 s each on 16 vCPUs (AMD EPYC, Intel Xeon).", "melt and quench of the insulator on the channel with PET-MAD, 10 runs (253 atoms): 1,070 to 1,550 s each on 16 vCPUs (AMD EPYC).", "r²SCAN relaxation of the stack in our DFT code, 10 runs (253 atoms): 475 to 1,030 s each on 16 vCPUs (AMD EPYC, Intel Xeon)."]}